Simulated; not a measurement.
{"formula": "CdZnTe2", "space_group": "P-4m2", "property": "point defect", "of": {"defect": "Li on Zn's site"}, "method": {"name": "r²SCAN+rVV10 supercell at one k-point, searched from several starting structures in PBEsol, corrected for its size, and set against HSE06's band edges", "program": "VASP 6.6.1, with our DFT code for the band edges and the permittivity, and pydefect 0.10.1 for the correction", "known_error": "Twenty-four acceptors' levels were 0.26 eV from measured ones on average, and mostly too deep; formation energies were 0.5 eV off for Schottky and Frenkel pairs, nearly all in halides, and a like calculation of neutral oxygen vacancies was 0.8 eV off."}, "notes": ["Charges from +1 to −1 were calculated, in a supercell of 48 atoms whose images lie 11.8 Å apart. There, at one mean-value k-point, away from Γ, VASP relaxed six defect structures with PBEsol, and then, with r²SCAN+rVV10, the best at each charge that the defect held. A relaxation stops, often at its first step in the second functional, once it is predicted to gain under 4 meV more in the first or 8 meV in the second, and that gain is counted. One that runs out of steps may have up to 50 meV left. The size correction (after Kumagai and Oba) uses a static permittivity of 10.4 to 10.6 by axis.", "Only the nearest neighbours are listed, so longer bonds may be left out.", "The remaining notes are on the crystal's structure and ground state.", "The gap in r²SCAN+rVV10 is typically 20 to 30% too narrow, by our tests.", "With spin–orbit coupling a gap in r²SCAN+rVV10 is usually too narrow, so it needn't be nearer the real one than the gap without."], "caution": "Some of these results are doubtful; see the notes after them.", "structure": {"cell": {"a": 4.436, "c": 6.346}, "sites": [["Cd", "1a", 0, 0, 0], ["Zn", "1c", 0.5, 0.5, 0.5], ["Te", "2g", 0, 0.5, 0.2705]], "relaxed_in": "r²SCAN+rVV10", "starting_structure": "an ordered model of a disordered alloy, made by putting other elements into a structure from the Materials Project or the Crystallography Open Database and relaxing it with the learned potential PET-OMat"}, "values": {"host_band_gap_eV": 1.82, "stable_charges": [0, -1], "transition_levels": [{"charges": "0/-1", "above_valence_band_eV": 0.06, "below_conduction_band_eV": 1.76, "kind": "shallow acceptor"}], "formation_energy_with_fermi_level_at_valence_band_top_eV": {"0": 0.8, "-1": 0.86}, "formation_energy_with_fermi_level_in_mid_gap_eV": -0.04, "growth_for_these_energies": {"favours_the_defect": "most", "chemical_potentials_from_elements_at_0_K_eV": {"Li": -1.77, "Zn": -1.07}, "in_equilibrium_with": ["the phases into which the crystal would decompose, in its place", "elemental Te", "solid CdTe from the Materials Project", "solid Li₂Te from the Materials Project"]}}, "ground_state": {"method": "r²SCAN+rVV10", "program": "our DFT code", "energy_above_hull_meV_per_atom": 12, "magnetic_order": "none"}, "notes_on_the_results": {"notes": ["Aligned by the mean electrostatic potential, HSE06's valence-band top lies 0.24 eV below r²SCAN+rVV10's, and its conduction-band bottom 0.21 eV above r²SCAN+rVV10's, whose gap is 1.37 eV with the supercell's settings. These values leave out spin–orbit coupling, which narrows the ground state's gap by 0.27 eV. Unless it is said below, a deep level stays put while those edges move, so its depth changes by that edge's shift.", "The level (0/−1) is shallow: no deeper state of its hole was found by a search that began in PBEsol, and a hydrogen-like model with a calculated band mass of 0.51 free-electron masses binds it by roughly 0.063 eV.", "At a charge of −1, it has 4 Te at 2.70 Å, where Zn had 4 Te at 2.65 Å.", "These energies put the crystal 12 meV per atom above its competing phases of other formulas, which is within the functional's error, so it is taken as level with them, which narrows the chemical potentials' range or fixes them.", "With the Fermi level at the valence-band top, the formation energy is 1.42 eV at a charge of +1. By these runs that charge is never stable, and in a larger cell the defect may not keep it.", "With the Fermi level less than 0.95 eV below the conduction-band bottom its energy is below zero, so it would form until it had pushed the Fermi level back.", "The remaining notes are on the crystal's structure and ground state.", "Another structure of this formula, one from the Materials Project in space group I-42d, lies 8 meV per atom below the crystal."]}, "run_times": {"this_property": ["Our DFT code, r²SCAN single point, 2 runs (4 atoms): 5 s (72 k-points) and 7 s (294 k-points) on 4 vCPUs (AMD EPYC).", "Our DFT code, r²SCAN single point with band energies, 3 runs (4 atoms): from 4 s (72 k-points, bands at 13 k-points) to 10 s (72 k-points, bands at 66 k-points) on 4 vCPUs (AMD EPYC), summing to 18 s.", "Our DFT code, HSE06 single point with band energies (4 atoms, 108 k-points, bands at 2 k-points): 22 s on 16 vCPUs (Intel Xeon).", "Our DFT code, r²SCAN DFPT Γ-point phonons, permittivity and Born charges with their ground state (4 atoms, 245 k-points, 700-point k-mesh for the density and further k-points of its own for the field's response): 1.8 min on 4 vCPUs (Intel Xeon Platinum 8375C).", "pydefect, finite-size charge corrections, 7 runs: 1 to 2 s each on 4 vCPUs, summing to 12 s.", "Its runs, timed or not, include those on the perfect crystal, and any on an element, but not those behind its hull of competing phases."]}}